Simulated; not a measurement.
{"formula": "Ba2MgAsP", "space_group": "Cmc2_1", "property": "infrared spectrum", "method": {"name": "r²SCAN+rVV10, from the harmonic vibrations at Γ and the Born charges, with the response to a field in r²SCAN", "program": "dft", "known_error": "In our tests of r²SCAN on 200 measured infrared and Raman lines of 41 crystals, half of the frequencies were within 1.6% and nine in ten within 7%, soft ones worst, but no intensity was compared with a measurement."}, "notes": ["By symmetry, the optical modes are 5A2, seen in Raman spectra alone; and 9A1 + 4B1 + 9B2, seen in both Raman and infrared spectra.", "Only a few kinds of bond are examined in naming a mode's motion, so it may also stretch others.", "The lines are at their harmonic, transverse frequencies. Stability away from Γ wasn't calculated. Intensities are areas, averaged over directions and for a mole of the formula as it's written. A relative one has the largest as 100, and is null where symmetry forbids the line. Brackets give the direction of the field that is absorbed. Only the main shares of the kinetic energy are given."], "caution": "The crystal's structure or ground state is in some doubt; see the notes after the results.", "structure": {"cell": {"a": 4.509, "b": 17.039, "c": 8.137}, "sites": [["Ba", "4a", 0, 0.0446, 0], ["Ba", "4a", 0, 0.2064, 0.3359], ["Mg", "4a", 0, 0.4058, 0.1432], ["As", "4a", 0, 0.4427, 0.8047], ["P", "4a", 0, 0.1666, 0.7128]], "relaxed_in": "r²SCAN+rVV10", "starting_structure": "a calculated one from the Open Quantum Materials Database"}, "values": {"infrared_active_lines": 22, "strongest_line_cm-1": 282, "its_intensity_km_per_mol": 477, "total_intensity_km_per_mol": 2058, "highest_polar_longitudinal_frequency_cm-1": 319, "lines": [{"frequency_cm-1": 59, "symmetry": "A1 (∥ c)", "relative_intensity": 0, "raman_active": true, "kinetic_energy": "Ba 73%, As 23%"}, {"frequency_cm-1": 63, "symmetry": "A2", "relative_intensity": null, "raman_active": true, "kinetic_energy": "Ba 96%"}, {"frequency_cm-1": 66, "symmetry": "B1 (∥ a)", "relative_intensity": 1, "raman_active": true, "kinetic_energy": "Ba 93%"}, {"frequency_cm-1": 72, "symmetry": "B2 (∥ b)", "relative_intensity": 0, "raman_active": true, "kinetic_energy": "Ba 83%"}, {"frequency_cm-1": 80, "symmetry": "A1 (∥ c)", "relative_intensity": 0, "raman_active": true, "kinetic_energy": "Ba 94%"}, {"frequency_cm-1": 85, "symmetry": "A2", "relative_intensity": null, "raman_active": true, "kinetic_energy": "Ba 98%"}, {"frequency_cm-1": 86, "symmetry": "A1 (∥ c)", "relative_intensity": 0, "raman_active": true, "kinetic_energy": "Ba 91%"}, {"frequency_cm-1": 103, "symmetry": "B2 (∥ b)", "relative_intensity": 4, "raman_active": true, "kinetic_energy": "Ba 92%"}, {"frequency_cm-1": 115, "symmetry": "B2 (∥ b)", "relative_intensity": 4, "raman_active": true, "kinetic_energy": "Ba 82%"}, {"frequency_cm-1": 120, "symmetry": "B2 (∥ b)", "relative_intensity": 45, "raman_active": true, "kinetic_energy": "As 49%, Ba 39%"}, {"frequency_cm-1": 124, "symmetry": "A2", "relative_intensity": null, "raman_active": true, "kinetic_energy": "As 96%"}, {"frequency_cm-1": 128, "symmetry": "A1 (∥ c)", "relative_intensity": 32, "raman_active": true, "kinetic_energy": "As 54%, Ba 40%"}, {"frequency_cm-1": 131, "symmetry": "B1 (∥ a)", "relative_intensity": 46, "raman_active": true, "kinetic_energy": "As 71%, Ba 29%"}, {"frequency_cm-1": 134, "symmetry": "A1 (∥ c)", "relative_intensity": 6, "raman_active": true, "kinetic_energy": "As 80%, Ba 17%"}, {"frequency_cm-1": 146, "symmetry": "A2", "relative_intensity": null, "raman_active": true, "kinetic_energy": "P 62%, Mg 36%"}, {"frequency_cm-1": 150, "symmetry": "B2 (∥ b)", "relative_intensity": 1, "raman_active": true, "kinetic_energy": "As 84%"}, {"frequency_cm-1": 152, "symmetry": "B1 (∥ a)", "relative_intensity": 11, "raman_active": true, "kinetic_energy": "P 54%, Mg 32%"}, {"frequency_cm-1": 163, "symmetry": "A1 (∥ c)", "relative_intensity": 19, "raman_active": true, "kinetic_energy": "Mg 61%, P 34%"}, {"frequency_cm-1": 176, "symmetry": "A1 (∥ c)", "relative_intensity": 0, "raman_active": true, "kinetic_energy": "Mg 42%, P 37%"}, {"frequency_cm-1": 184, "symmetry": "B2 (∥ b)", "relative_intensity": 6, "raman_active": true, "kinetic_energy": "P 43%, Mg 31%, As 22%"}, {"frequency_cm-1": 197, "symmetry": "B2 (∥ b)", "relative_intensity": 6, "raman_active": true, "kinetic_energy": "Mg 38%, P 35%, Ba 18%"}, {"frequency_cm-1": 230, "symmetry": "A1 (∥ c)", "relative_intensity": 77, "raman_active": true, "kinetic_energy": "P 80%"}, {"frequency_cm-1": 239, "symmetry": "B2 (∥ b)", "relative_intensity": 32, "raman_active": true, "kinetic_energy": "P 68%, Mg 30%"}, {"frequency_cm-1": 262, "symmetry": "B2 (∥ b)", "relative_intensity": 34, "raman_active": true, "kinetic_energy": "Mg 72%, P 26%"}, {"frequency_cm-1": 276, "symmetry": "A1 (∥ c)", "relative_intensity": 4, "raman_active": true, "kinetic_energy": "Mg 66%, P 29%"}, {"frequency_cm-1": 281, "symmetry": "A2", "relative_intensity": null, "raman_active": true, "kinetic_energy": "Mg 63%, P 36%", "motion": "stretches Mg–P"}, {"frequency_cm-1": 282, "symmetry": "B1 (∥ a)", "relative_intensity": 100, "raman_active": true, "kinetic_energy": "Mg 62%, P 38%", "motion": "stretches Mg–P"}]}, "ground_state": {"method": "r²SCAN+rVV10", "program": "dft", "energy_above_hull_meV_per_atom": 1, "magnetic_order": "none"}, "notes_on_the_results": {"notes": ["The Born charges, as means over directions and each element's atoms, are 2.36 for Ba, 1.78 for Mg, −3.22 for As and −3.27 for P. A line's dipole needn't follow from the mean Born charges, since their principal values run from 1.58 to 3.29 for Ba.", "The remaining notes are on the crystal's structure and ground state.", "At its size, the gap in r²SCAN+rVV10 is typically 20 to 40% too narrow, by our tests, and can be under half the real one."]}, "run_times": {"this_property": ["r²SCAN+rVV10 finite-difference Γ-point phonons with their ground state (10 atoms, 80 k-points): 1.8 min on 16 vCPUs (AMD EPYC).", "r²SCAN DFPT permittivity and Born charges with their ground state (10 atoms, 80 k-points, further k-points of its own for the field's response): 49 s on 16 vCPUs (AMD EPYC).", "Together these used 41 vCPU-minutes."]}}